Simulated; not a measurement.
{"formula": "La3SiN", "space_group": "Pnma", "property": "electric field gradients and quadrupole couplings", "method": {"name": "r²SCAN+rVV10", "program": "dft", "known_error": "In our tests on 74 crystals, 83 quadrupole couplings of various elements lay typically 10% from the measured ones, and within 25% four times in five, though small ones can be far off."}, "notes": ["The gradients are for atoms at rest. Vzz is the tensor's principal value of largest size. A coupling is the size of eQVzz/h, for the isotope's tabulated quadrupole moment Q (Stone, IAEA, INDC(NDS)-0833, 2021). A site's number counts its element's sites in the structure's order."], "caution": "Some of these results are doubtful; see the notes after them.", "structure": {"cell": {"a": 7.166, "b": 10.142, "c": 6.856}, "sites": [["La", "4c", 0.021, 0.25, 0.0569], ["La", "8d", 0.1963, 0.0294, 0.6951], ["Si", "4c", 0.4507, 0.25, 0.9822], ["N", "4a", 0, 0, 0]], "relaxed_in": "r²SCAN+rVV10", "starting_structure": "a calculated one from the Alexandria database"}, "values": {"sites": {"La1": {"Vzz_1e21_V_per_m2": -23.8, "asymmetry": 0.25, "isotope": "139La", "quadrupole_coupling_size_MHz": 119, "highest_NQR_line_MHz": 25.3}, "La2": {"Vzz_1e21_V_per_m2": -22.1, "asymmetry": 0.47, "isotope": "139La", "quadrupole_coupling_size_MHz": 110, "highest_NQR_line_MHz": 23.0}, "Si": {"Vzz_1e21_V_per_m2": 1.73, "asymmetry": 0.21}, "N": {"Vzz_1e21_V_per_m2": -0.42, "asymmetry": 0.56, "Vzz_axis": "along c", "isotope": "14N", "quadrupole_coupling_size_MHz": 0.208, "highest_NQR_line_MHz": 0.185}}}, "ground_state": {"method": "r²SCAN+rVV10", "program": "dft", "energy_above_hull_meV_per_atom": 19, "magnetic_order": "none"}, "notes_on_the_results": {"notes": ["By Löwdin's projections, N's p orbital along the axis of Vzz holds 1.38 electrons, and the two across it 1.36 each on average. These counts move charge from anions to cations, so they compare only between sites with like neighbours, and to about 0.03 electron. In our tests an imbalance of under 0.2 electron followed the gradient poorly.", "At La1, La2 and Si, a coarser mesh of k-points may change the gradient by up to a quarter, or by 0.04 × 10²¹ V/m² where it is small."]}, "run_times": {"this_property": ["r²SCAN+rVV10 single point with electric field gradients, 2 runs (20 atoms): 15 s (200 k-points) and 25 s (392 k-points) on 16 vCPUs (AMD EPYC).", "r²SCAN+rVV10 single point (20 atoms, 200 k-points): 25 s on 16 vCPUs (AMD EPYC).", "Together these used 17 vCPU-minutes."]}}